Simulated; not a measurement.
{"formula": "AgZrSnS4", "space_group": "Imma", "property": "orbital make-up of the electronic states", "method": {"name": "r²SCAN, with Löwdin's projections of the states", "program": "our DFT code", "known_error": "In our tests on 61 crystals, our DFT code and VASP agreed within 0.05 eV on a centre and 1 point on a share nine times in ten, but another choice of orbitals often changes a share by 10 to 60% of itself, and typically moves a centre by 0.1 eV, or by 0.3 for an early metal's d and 0.7 for a metal's p."}, "notes": ["Our DFT code projects the states on free atoms' orbitals, made orthogonal by Löwdin's method, and our own script averages over energy, so counts and shares are approximate.", "A shell's centre is the mean energy of the middle 80% of its filled states, over all its element's atoms, and its marks are the means around their 10% and 90% points. Its count includes its share of the bonds, so a formally empty shell has one too.", "Energies are from the Fermi level, and states are counted down to −12 eV, or −17 for Zr 4d, Sn 5s, Sn 5p and S 3p. A shell may have gaps between its marks, so its centre is a mean and needn't be a level. Weight in a distant band can pull a mark far out, and the centre too.", "Densities of states are of both spins, and are converged to about 5%, except beside narrow peaks and in dips. Those at the Fermi level are averaged over about 0.1 eV, so beside a steep edge they take in its tail.", "The rest of the states lies in shells that aren't named, such as most elements' outer s, or in no orbital, as between the atoms. Most metals' empty p shells aren't projected on, so their neighbours' counts and shares take in part of that weight.", "These states are calculated without spin–orbit coupling, which would split Sn 5p."], "values": {"filled_shells": {"Ag 4d": {"electrons_per_atom": 9.8, "centre_eV": -3.78, "lower_mark_eV": -5.0, "upper_mark_eV": -2.0}, "Zr 4d": {"electrons_per_atom": 2.6, "centre_eV": null, "lower_mark_eV": null, "upper_mark_eV": -0.8}, "Sn 5s": {"electrons_per_atom": 1.5, "centre_eV": -6.85, "lower_mark_eV": -12.7, "upper_mark_eV": -0.4}, "Sn 5p": {"electrons_per_atom": 1.8, "centre_eV": null, "lower_mark_eV": null, "upper_mark_eV": -2.9}, "S 3p": {"electrons_per_atom": 4.7, "centre_eV": -3.55, "lower_mark_eV": -5.7, "upper_mark_eV": -1.6}}, "states_at_the_fermi_level_per_eV_per_atom": 0.31, "mean_states_per_eV_per_atom_in_ranges_from_the_fermi_level": {"−1.5 to 0 eV": 0.24, "−0.3 to 0 eV": 0.27, "0 to 0.3 eV": 0.26, "0 to 1.5 eV": 0.24}, "shares_at_the_fermi_level_percent": {"S 3p": 34, "Zr 4d": 34, "Sn 5s": 25, "Ag 4d": 2, "Sn 5p": 1, "the rest": 4}, "states_at_the_fermi_level_per_eV_per_atom_of_its_element": {"Ag 4d": 0.035, "Zr 4d": 0.74, "Sn 5s": 0.56, "Sn 5p": 0.03, "S 3p": 0.19}}, "structure": {"cell": {"a": 7.548, "b": 7.692, "c": 11.103}, "sites": [["Ag", "4e", 0, 0.25, 0.6284], ["Zr", "4c", 0.25, 0.25, 0.25], ["Sn", "4a", 0, 0, 0], ["S", "8h", 0, 0.0186, 0.2399], ["S", "8i", 0.2441, 0.25, 0.0194]], "relaxed_in": "r²SCAN", "starting_structure": "a calculated one from the Alexandria database"}, "ground_state": {"method": "r²SCAN", "program": "our DFT code", "energy_above_hull_meV_per_atom": 15, "magnetic_order": "none"}, "notes_on_the_results": {"notes": ["Part of Zr 4d lies far down, among the s bands, which pull its lower mark down to −10.9 eV, and can pull its centre too, which comes out at −4.01 eV, so neither is given as a value.", "Part of Sn 5p lies far down, among the s bands, which pull its lower mark down to −13.6 eV, and can pull its centre too, which comes out at −6.48 eV, so neither is given as a value.", "Within 1.5 eV of the Fermi level the density of states, per eV and atom and averaged over about 0.1 eV, is highest (0.69) at −1.30 eV. Within 1.5 eV of the Fermi level it is lowest (0.012) at −0.90 eV."]}, "run_times": {"this_property": ["Our DFT code, r²SCAN single point with density of states (14 atoms, 7×7×7 k-mesh, 12×12×12 k-mesh for the density of states): 46 s on 16 vCPUs (AMD EPYC)."]}}